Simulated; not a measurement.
{"formula": "Cs2RbSb2Br9", "space_group": "P-3m1", "property": "band gap", "method": {"name": "HSE06, without phonons or spin–orbit coupling, but for the values that name the coupling", "program": "dft", "known_error": "In our tests on 31 oxides and halides of Zn, Cd, Ga, In, Ge, Sn or Sb, HSE06's gap was nearly always narrower than the measured one, by 0.55 eV on average."}, "notes": ["The change that spin–orbit coupling makes to the gap is from HSE06 made self-consistent with it."], "structure": {"cell": {"a": 7.789, "c": 9.672}, "sites": [["Cs", "2d", "1/3", "2/3", 0.3314], ["Rb", "1a", 0, 0, 0], ["Sb", "2d", "1/3", "2/3", 0.8089], ["Br", "3e", 0.5, 0, 0], ["Br", "6i", 0.1662, 0.8338, 0.6616]], "relaxed_in": "r²SCAN+rVV10", "starting_structure": "a calculated one, made by putting other elements into a structure from the Materials Project or the Crystallography Open Database and relaxing it with the learned potential PET-OMat"}, "values": {"band_gap_eV": 2.38, "gap_type": "direct", "valence_top_at": "Γ", "conduction_bottom_at": "Γ", "least_direct_gap_eV": 2.38, "band_gap_with_spin_orbit_eV": 2.26, "gap_type_with_spin_orbit": "indirect, but nearly direct", "least_direct_gap_with_spin_orbit_eV": 2.27}, "ground_state": {"method": "r²SCAN+rVV10", "program": "dft", "energy_above_hull_meV_per_atom": 6, "band_gap_eV": 2.01, "band_gap_with_spin_orbit_eV": 1.91, "magnetic_order": "none"}, "run_times": {"this_property": ["HSE06 single point with band energies, 2 runs (14 atoms): 12 s (9 k-points, bands at 2 k-points) and 46 s (18 k-points, bands at 4 k-points) on 16 vCPUs.", "HSE06+SOC single point with band energies (14 atoms, 9 k-points, bands at 2 k-points): 77 s on 32 vCPUs (Intel Xeon).", "Together these used 57 vCPU-minutes."]}}